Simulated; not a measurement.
{"formula": "TiNiSb", "space_group": "F-43m", "property": "relaxed structure and ground state", "method": {"name": "r²SCANh", "program": "dft", "in_general": "The crystal is relaxed with density functional theory in a plane-wave PAW code, using r²SCANh, a hybrid of r²SCAN with a tenth of exact exchange, with spin. DFT starts from a learned potential's guess (PET-MAD or PET-OMat) where that lies near the starting structure, and from the starting structure too where the guess goes far. A few collinear magnetic orders are tried wherever a moment survives, and the relaxation keeps the starting symmetry unless such an order lowers it. All this is at 0 K, for perfectly ordered crystals, without zero-point energy, spin–orbit coupling, a Hubbard U or long-range dispersion forces. Here r²SCAN relaxes each crystal first and searches its magnetic orders. r²SCANh then relaxes it again on a coarser k-mesh, and its energy is corrected to the usual mesh by the change that r²SCAN shows between the two. That leaves an error of about 2 meV per atom in an insulator, and up to 20 in a metal. Where both functionals give a crystal no moments and a gap of over 0.15 eV, and r²SCAN shows that the coarser mesh displaces its structure, that is corrected in the same way.", "caveats": ["Elemental Ni's magnetic order and energy are in doubt, since its d orbitals have several states. In our tests in HSE06, a ferromagnet of lower symmetry lay 0.05 eV per atom below the cubic one that was compared.", "In a magnetic alloy or element, r²SCANh has several states of the d orbitals, and one of lower symmetry may lie below this one. In our tests in HSE06 one did in four of eight such metals, by 0.04 to 0.21 eV per atom."]}, "notes": ["In a magnetic alloy or element, r²SCANh has several states of the d orbitals, and one of lower symmetry may lie below this one. In our tests in HSE06 one did in four of eight such metals, by 0.04 to 0.21 eV per atom.", "r²SCANh began from r²SCAN's result, and ran on a coarser k-mesh. Its energy is corrected to the usual mesh by the change that r²SCAN shows between the two, which in a metal leaves it uncertain by 5 to 20 meV per atom.", "Elemental Ni's magnetic order and energy are in doubt, since its d orbitals have several states. In our tests in HSE06, a ferromagnet of lower symmetry lay 0.05 eV per atom below the cubic one that was compared."], "caution": "Some of these results are doubtful; see the notes after them.", "values": {"volume_Å3_per_atom": 17.21, "density_g_per_cm3": 7.34, "band_gap_eV": 0.0, "magnetic_order": "antiferromagnetic", "net_spin_moment_μB_per_formula_unit": 0.0, "largest_atomic_spin_moment_μB": 0.66}, "structure": {"cell": {"a": 5.911}, "sites": [["Ti", "4a", 0, 0, 0], ["Ni", "4c", 0.25, 0.25, 0.25], ["Sb", "4b", 0.5, 0.5, 0.5]], "relaxed_in": "r²SCANh", "starting_structure": "a measured one from the Crystallography Open Database", "before_relaxation": {"space_group": "F-43m", "cell": {"a": 5.878}, "sites": [["Ti", "4a", 0, 0, 0], ["Ni", "4c", 0.25, 0.25, 0.25], ["Sb", "4b", 0.5, 0.5, 0.5]]}}, "measured": ["Measured at an unlisted temperature: a = 5.878 Å (Acta Physica Polonica, A 44, 147, 1973; COD 1539550). The relaxed volume is 1.7% larger."], "notes_on_the_results": {"notes": ["Relaxed TiNiSb: space group F-43m, 3 atoms in the primitive cell, 17.21 Å³ per atom, 7.34 g/cm³", "Neighbours: Ti has 4 Ni at 2.56 Å and 6 Sb at 2.96 Å. Ni has 4 Ti at 2.56 Å and 4 Sb at 2.56 Å. Sb has 4 Ni at 2.56 Å and 6 Ti at 2.96 Å.", "Formation energy: −0.609 eV per atom, from hcp Ti (space group P6_3/mmc), ferromagnetic fcc Ni (space group Fm-3m) and rhombohedral Sb (space group R-3m).", "Magnetism: antiferromagnetic, with no net moment. Spins are opposed in half of the Ti–Ti pairs at 4.18 Å and in all at 5.91 Å. The spins form alternating (111) layers, 3.4 Å apart. The moments within atomic spheres, whose radii are about 0.4 of each atom's shortest bond and so grow with it, are Ti ±0.66, Ni ±0.04 μB. This order is the lowest that a search in r²SCAN found from six collinear starts. In r²SCAN itself, the best order with opposed spins lies 9.1 meV per Ti below parallel spins.", "This order shifts atoms by up to 0.02 Å, which is averaged out in the structure above.", "r²SCAN had relaxed the crystal to 17.26 Å³ per atom.", "Band gap (r²SCANh): none, so it is a metal. The run keeps the crystal's symmetry, so it would miss a gap that needs orbitals or charges to order."]}, "run_times": {"this_calculation": ["r²SCAN single point, 12 runs: from 3 s (3 atoms, 9×9×9 k-mesh, light settings) to 92 s (6 atoms, 864 k-points, spin-polarised) on 4 vCPUs, summing to 6.8 min.", "r²SCAN single point (6 atoms, 2,048 k-points, spin-polarised): 30 s on 16 vCPUs (AMD EPYC).", "r²SCAN relaxation, 2 runs (3 atoms): 9 s (9×9×9 k-mesh, 4 steps) and 40 s (16×16×16 k-mesh, 3 steps) on 4 vCPUs.", "r²SCAN relaxation (6 atoms, 2,048 k-points, spin-polarised, 5 steps): 84 s on 16 vCPUs (AMD EPYC).", "r²SCANh single point, 3 runs: from 22 s (3 atoms, 8×8×8 k-mesh) to 4.5 min (6 atoms, 256 k-points, spin-polarised) on 16 vCPUs, summing to 8.5 min.", "r²SCANh relaxation (6 atoms, 256 k-points, spin-polarised, 5 steps): 8.8 min on 16 vCPUs (AMD EPYC).", "Together these used 5.6 vCPU-hours."]}}